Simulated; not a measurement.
{"material": "amorphous SiO₂/largely crystalline HfO₂ with an oxide layer of Mo, at 3.6×10¹⁴ cations/cm²", "family": "thinner and thicker dipole layers between amorphous silica and largely crystalline hafnia", "design": {"dopant": "Mo", "codopant": null, "share": 50, "cations": 4}, "added_cations_1e14_per_cm2": {"Mo": 3.63}, "method": "Learned potentials made this structure. NEP89 quenched the two films, and PET-MAD relaxed them, and then, with every mass set to 25 u, melted the middle of the stack at 5000 K, held it at 3200 K for 4.5 ps, cooled it to 1400 K in 9 ps and then to 100 K, and relaxed it. r²SCAN at 500 eV (PAW, Γ point, dipole correction) then relaxed it for up to 12 steps, towards 0.12 eV/Å. Atoms tagged 0 stayed where the potentials put them, and those tagged 2 moved as one body. The undoped stacks' and crystalline oxides' values were calculated beforehand in the DFT code, with the same PAW files. A threshold shift is the vacuum step of a blank, which is the same stack with a layer of HfO₂, less this stack's. The blank's layer has as many cations as this one. What HSE06 adds to the blank is taken from a blank with eight. No cell was tested for whether bonds still join the silica to the hafnia.", "check_against_measurements": "At this dose the method failed its check. With La, Al and Y, mean shifts from the blank were 0.165 V off, where predicting no shift gives 0.166, though the three came out in the measured order. From the stack with no layer, which wasn't the check's zero, they were 0.05 V off. The measured values were interpolated or scaled from other doses, and the other elements and quantities are unchecked at this one. No measured shift was compared for Mo.", "limits": "There is no silicon channel, gate metal or fixed charge, and the layer was put at the interface by hand. The potentials have no explicit long-range electrostatics. PET-MAD's energies favour large dipoles more than r²SCAN's do, so it probably exaggerates differences between layers. The slab's free faces can set its gap. The melt's height is fixed by an assumed volume for each oxide, which the added thickness mostly repeats.", "note": "This is one small glass. Its step scatters from glass to glass by 0.6 to 1.2 V, depending on the layer, so only the mean of many is a prediction. A state's shares are as the DFT code divides it among the atoms, and another division would give other shares.", "zero_of_the_shifts": "The blank only adds HfO₂ to HfO₂, which should shift nothing, yet its vacuum step lies 0.21 ± 0.05 V from that of the stack with no layer, for an unknown cause. So the zero of these shifts is unsure by about that much, and those from the blank were mostly more negative than the measured ones. This layer's mean shift is negative from the blank and positive from the stack with no layer, so the calculation doesn't show which way it moves a threshold.", "r2SCAN": {"vacuum_step_hafnia_less_silica_eV": -0.709, "slab_gap_eV": 1.497, "highest_filled_state_shares": {"O": 0.95, "Si": 0.0, "Hf": 0.05, "Mo": 0.0}, "lowest_empty_state_shares": {"O": 0.4, "Si": 0.02, "Hf": 0.02, "Mo": 0.57}, "threshold_shift_V": -0.291, "largest_force_left_eV_per_angstrom": 0.116, "dopants": {"Mo": {"effective_coordination_number": 3.92, "oxygen_bond_angstrom": 1.779, "share_of_its_oxygens_on_Si": 0.24, "share_of_its_oxygens_on_Hf": 0.59}}, "Si_O_Si_bridges": 45, "oxygens_on_one_Si": 6, "O_O_bonds": 0}, "structure_from_the_learned_potentials": {"cell_angstrom": [10.5, 10.5, 29.0], "elements": "O O Si O O O O Si Si O O Si O O O Si O O Si Si Si O O Si O O O Si O O Si Si O O O O O Si Si O O O Si Si O O Si O O Si O O O O O O O O O Si O Si Si O O O O Si Si O O Si O Hf O Hf O Hf Hf O O Hf Hf O O O O Hf O O O O O O O Hf O Hf O Hf O Hf O O Hf O O Hf O O O Hf O Hf O O O O O Hf O O O Hf O O O O Hf Hf O Hf Hf Hf O O O Hf O O O O O Hf O Mo O O O O O O Mo O O O O Mo Mo O", "tags": "0111010001010011100100100000110011000100101011101110101000011010111101111122111211212222112221121111121221112222222211111211121212211212222112221111111111111111", "positions_angstrom": [[2.293, 9.936, 7.368], [3.8, 8.722, 11.932], [5.033, 5.078, 13.777], [3.118, 4.486, 11.293], [10.026, 10.475, 7.573], [5.609, 8.294, 13.68], [7.614, 9.796, 6.264], [3.198, 8.731, 6.774], [0.568, 2.601, 8.841], [3.308, 0.92, 12.09], [9.346, 1.275, 5.476], [2.909, 9.894, 12.612], [1.461, 1.271, 8.849], [9.196, 4.045, 5.608], [5.376, 2.601, 11.858], [6.672, 6.207, 9.964], [4.498, 6.252, 12.79], [6.15, 9.936, 8.42], [1.002, 10.329, 8.268], [6.641, 3.613, 11.833], [3.392, 6.002, 7.65], [3.493, 7.612, 7.927], [6.406, 4.411, 13.261], [0.441, 7.893, 5.974], [5.853, 1.203, 6.458], [0.282, 7.858, 7.615], [1.754, 5.787, 7.716], [6.083, 5.442, 6.916], [8.198, 6.673, 10.168], [5.249, 0.31, 10.642], [0.398, 6.431, 8.426], [9.341, 2.633, 6.397], [6.487, 4.728, 10.646], [3.665, 2.407, 9.895], [2.081, 8.043, 5.702], [0.166, 2.857, 7.299], [4.703, 9.292, 6.292], [3.052, 3.899, 9.787], [6.062, 10.117, 6.804], [10.09, 9.16, 5.392], [5.311, 5.904, 15.21], [6.029, 2.026, 8.919], [2.408, 4.29, 12.759], [9.2, 10.286, 6.168], [0.805, 9.543, 9.681], [1.486, 3.79, 9.41], [0.185, 9.763, 11.167], [9.614, 5.577, 7.83], [9.981, 0.698, 11.504], [4.381, 1.599, 11.082], [9.717, 2.551, 9.732], [6.267, 6.156, 8.358], [10.342, 8.809, 15.972], [4.55, 5.86, 6.449], [1.381, 9.591, 12.241], [10.116, 6.56, 5.462], [7.469, 5.895, 6.142], [5.995, 3.833, 6.919], [8.076, 2.392, 7.377], [6.385, 0.555, 9.536], [7.195, 0.206, 16.96], [9.087, 5.544, 6.253], [8.891, 1.678, 10.805], [3.85, 4.76, 8.62], [9.606, 8.578, 11.349], [1.348, 5.475, 12.892], [5.812, 7.333, 10.853], [9.533, 6.99, 11.043], [6.465, 2.39, 7.402], [7.869, 0.605, 10.124], [0.271, 6.569, 10.023], [4.985, 7.676, 12.198], [6.361, 9.82, 19.881], [8.189, 10.286, 18.845], [4.611, 0.533, 21.598], [8.103, 1.795, 23.177], [9.376, 4.065, 14.106], [1.352, 6.681, 19.647], [2.674, 1.7, 14.45], [6.349, 2.946, 23.606], [2.094, 10.279, 17.075], [5.639, 1.424, 19.867], [9.849, 4.381, 22.075], [7.5, 1.783, 19.17], [4.61, 5.783, 21.593], [9.856, 0.504, 23.551], [1.099, 0.538, 21.594], [4.605, 7.042, 23.174], [9.549, 4.208, 19.988], [4.578, 1.678, 15.843], [9.858, 8.196, 23.604], [8.106, 8.511, 21.791], [4.608, 8.51, 21.786], [7.047, 3.029, 16.754], [5.842, 7.179, 19.294], [4.604, 1.795, 23.177], [6.505, 4.751, 19.857], [4.604, 8.731, 18.951], [9.82, 10.051, 20.0], [8.504, 3.661, 18.483], [3.359, 7.104, 18.965], [1.1, 1.796, 23.176], [7.082, 1.455, 14.43], [1.1, 3.262, 21.784], [1.102, 7.046, 23.171], [1.977, 1.69, 18.881], [1.79, 2.836, 13.095], [9.819, 7.297, 17.503], [6.359, 0.505, 23.549], [4.602, 3.257, 21.782], [2.852, 5.753, 23.536], [9.856, 9.633, 22.078], [8.098, 5.788, 21.594], [2.851, 4.376, 22.072], [8.1, 3.262, 21.786], [1.094, 5.786, 21.591], [3.331, 4.3, 17.603], [8.339, 5.666, 17.915], [4.637, 0.494, 18.45], [1.21, 10.394, 19.304], [0.868, 8.442, 18.507], [2.853, 8.193, 23.602], [2.71, 4.88, 20.059], [4.444, 5.26, 19.226], [9.593, 6.476, 15.474], [6.353, 5.753, 23.55], [4.955, 8.449, 16.807], [6.353, 8.195, 23.608], [1.284, 4.163, 16.98], [6.358, 9.628, 22.08], [8.111, 0.538, 21.596], [3.506, 2.159, 17.744], [7.776, 6.497, 19.632], [6.351, 4.38, 22.077], [0.844, 5.906, 17.898], [9.85, 2.947, 23.604], [2.853, 0.504, 23.545], [8.104, 7.043, 23.178], [2.852, 2.945, 23.602], [2.936, 9.548, 19.974], [8.243, 8.359, 18.256], [1.105, 8.513, 21.78], [9.849, 5.754, 23.546], [2.856, 9.629, 22.077], [1.163, 4.956, 15.255], [10.243, 5.493, 14.107], [9.807, 6.919, 19.718], [0.729, 0.813, 14.777], [9.995, 0.467, 17.641], [2.143, 2.44, 16.191], [3.109, 10.211, 14.183], [3.728, 4.116, 13.855], [4.729, 7.674, 15.228], [3.081, 7.559, 15.009], [8.009, 2.748, 11.684], [9.478, 6.27, 12.485], [10.039, 3.332, 17.356], [0.537, 10.385, 16.277], [6.472, 1.552, 16.0], [4.772, 3.005, 19.109]]}, "structure_after_r2SCAN": {"cell_angstrom": [10.5, 10.5, 29.0], "elements": "O O Si O O O O Si Si O O Si O O O Si O O Si Si Si O O Si O O O Si O O Si Si O O O O O Si Si O O O Si Si O O Si O O Si O O O O O O O O O Si O Si Si O O O O Si Si O O Si O Hf O Hf O Hf Hf O O Hf Hf O O O O Hf O O O O O O O Hf O Hf O Hf O Hf O O Hf O O Hf O O O Hf O Hf O O O O O Hf O O O Hf O O O O Hf Hf O Hf Hf Hf O O O Hf O O O O O Hf O Mo O O O O O O Mo O O O O Mo Mo O", "tags": "0111010001010011100100100000110011000100101011101110101000011010111101111122111211212222112221121111121221112222222211111211121212211212222112221111111111111111", "positions_angstrom": [[2.293, 9.936, 7.368], [3.773, 8.648, 11.72], [5.11, 5.138, 13.737], [3.215, 4.555, 11.234], [10.026, 10.475, 7.573], [5.649, 8.416, 13.483], [7.614, 9.796, 6.264], [3.198, 8.731, 6.774], [0.568, 2.601, 8.841], [3.258, 0.829, 11.955], [9.346, 1.275, 5.476], [2.914, 9.789, 12.48], [1.461, 1.271, 8.849], [9.196, 4.045, 5.608], [5.312, 2.608, 11.862], [6.704, 6.182, 9.937], [4.601, 6.308, 12.731], [6.15, 9.936, 8.42], [1.002, 10.329, 8.268], [6.616, 3.585, 11.802], [3.392, 6.002, 7.65], [3.493, 7.612, 7.927], [6.447, 4.4, 13.222], [0.441, 7.893, 5.974], [5.853, 1.203, 6.458], [0.282, 7.858, 7.615], [1.754, 5.787, 7.716], [6.083, 5.442, 6.916], [8.236, 6.626, 10.088], [5.311, 0.322, 10.661], [0.398, 6.431, 8.426], [9.341, 2.633, 6.397], [6.484, 4.711, 10.619], [3.66, 2.397, 9.865], [2.081, 8.043, 5.702], [0.166, 2.857, 7.299], [4.703, 9.292, 6.292], [3.063, 3.897, 9.776], [6.062, 10.117, 6.804], [10.09, 9.16, 5.392], [5.442, 5.997, 15.126], [6.029, 2.026, 8.919], [2.5, 4.339, 12.698], [9.2, 10.286, 6.168], [0.794, 9.537, 9.671], [1.491, 3.785, 9.417], [0.16, 9.721, 11.155], [9.614, 5.577, 7.83], [9.969, 0.659, 11.504], [4.372, 1.579, 11.045], [9.73, 2.542, 9.74], [6.267, 6.156, 8.358], [10.52, 8.641, 15.604], [4.55, 5.86, 6.449], [1.366, 9.493, 12.206], [10.116, 6.56, 5.462], [7.469, 5.895, 6.142], [5.995, 3.833, 6.919], [8.076, 2.392, 7.377], [6.413, 0.556, 9.526], [7.303, 0.202, 16.584], [9.087, 5.544, 6.253], [8.897, 1.648, 10.788], [3.85, 4.76, 8.62], [9.571, 8.544, 11.318], [1.384, 5.48, 12.768], [5.879, 7.355, 10.759], [9.538, 6.959, 10.992], [6.465, 2.39, 7.402], [7.918, 0.575, 10.048], [0.311, 6.572, 10.014], [5.032, 7.716, 12.072], [6.456, 9.817, 19.553], [8.274, 10.259, 18.476], [4.667, 0.544, 21.268], [8.159, 1.805, 22.847], [9.436, 3.894, 13.87], [1.419, 6.688, 19.33], [2.781, 1.615, 14.242], [6.405, 2.956, 23.276], [2.247, 10.21, 16.787], [5.746, 1.426, 19.561], [9.905, 4.391, 21.744], [7.587, 1.758, 18.814], [4.666, 5.793, 21.262], [9.912, 0.515, 23.221], [1.155, 0.549, 21.263], [4.661, 7.053, 22.844], [9.621, 4.201, 19.667], [4.665, 1.641, 15.521], [9.914, 8.206, 23.274], [8.162, 8.521, 21.46], [4.664, 8.52, 21.455], [7.108, 3.041, 16.401], [5.904, 7.177, 18.958], [4.66, 1.805, 22.847], [6.576, 4.747, 19.536], [4.665, 8.735, 18.671], [9.876, 10.061, 19.66], [8.557, 3.633, 18.188], [3.426, 7.106, 18.626], [1.156, 1.806, 22.845], [7.144, 1.458, 14.068], [1.156, 3.273, 21.454], [1.158, 7.056, 22.84], [2.044, 1.709, 18.539], [1.961, 2.838, 12.923], [9.887, 7.25, 17.186], [6.415, 0.515, 23.218], [4.658, 3.267, 21.452], [2.908, 5.764, 23.206], [9.912, 9.643, 21.747], [8.154, 5.799, 21.263], [2.907, 4.386, 21.741], [8.156, 3.272, 21.456], [1.15, 5.796, 21.26], [3.426, 4.266, 17.303], [8.393, 5.633, 17.622], [4.732, 0.491, 18.158], [1.267, 10.396, 18.96], [0.932, 8.436, 18.185], [2.909, 8.203, 23.272], [2.77, 4.885, 19.723], [4.51, 5.262, 18.895], [9.556, 6.326, 15.266], [6.409, 5.764, 23.22], [5.06, 8.551, 16.571], [6.409, 8.205, 23.277], [1.332, 4.059, 16.818], [6.414, 9.639, 21.749], [8.167, 0.548, 21.265], [3.618, 2.132, 17.444], [7.835, 6.502, 19.307], [6.407, 4.39, 21.746], [0.896, 5.866, 17.609], [9.906, 2.957, 23.274], [2.909, 0.514, 23.214], [8.16, 7.053, 22.848], [2.908, 2.955, 23.272], [2.986, 9.559, 19.65], [8.305, 8.332, 17.908], [1.161, 8.523, 21.45], [9.905, 5.765, 23.216], [2.912, 9.639, 21.747], [1.179, 4.816, 15.075], [10.267, 5.346, 13.942], [9.868, 6.929, 19.394], [0.862, 0.707, 14.502], [10.098, 0.343, 17.264], [2.226, 2.404, 15.922], [3.241, 10.08, 14.029], [3.779, 4.23, 13.82], [4.78, 7.744, 15.029], [3.132, 7.529, 14.886], [7.957, 2.699, 11.61], [9.467, 6.172, 12.382], [10.082, 3.207, 17.094], [0.69, 10.222, 15.963], [6.568, 1.551, 15.652], [4.871, 2.991, 18.811]]}, "run_times": ["melt and quench of 2 cells with the learned potential PET-MAD, 64 runs (160 atoms): 2,015 to 5,347 s each on 4 vCPUs (AMD EPYC, Intel Xeon).", "r²SCAN relaxation, 128 runs (160 atoms): 120 to 696 s each on 16 vCPUs (AMD EPYC, Intel Xeon).", "HSE06 single point, 4 runs (160 atoms): 704 to 788 s each on 16 vCPUs (AMD EPYC, Intel Xeon)."]}